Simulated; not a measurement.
{"material": "amorphous SiO₂/largely crystalline HfO₂ with an oxide layer of Sc, at 10.9×10¹⁴ cations/cm²", "family": "thinner and thicker dipole layers between amorphous silica and largely crystalline hafnia", "design": {"dopant": "Sc", "codopant": null, "share": 50, "cations": 12}, "added_cations_1e14_per_cm2": {"Sc": 10.88}, "method": "Learned potentials made this structure. NEP89 quenched the two films, and PET-MAD relaxed them, and then, with every mass set to 25 u, melted the middle of the stack at 5000 K, held it at 3200 K for 4.5 ps, cooled it to 1400 K in 9 ps and then to 100 K, and relaxed it. r²SCAN at 500 eV (PAW, Γ point, dipole correction) then relaxed it for up to 12 steps, towards 0.12 eV/Å. Atoms tagged 0 stayed where the potentials put them, and those tagged 2 moved as one body. The undoped stacks' and crystalline oxides' values were calculated beforehand in the DFT code, with the same PAW files. A threshold shift is the vacuum step of a blank, which is the same stack with a layer of HfO₂, less this stack's. The blank's layer has as many cations as this one. What HSE06 adds to the blank is taken from a blank with eight. No cell was tested for whether bonds still join the silica to the hafnia.", "check_against_measurements": "At this dose the method failed its check. With La, Al and Y, mean shifts from the blank were 0.37 V off, where predicting no shift gives 0.29, though the three came out in the measured order. From the stack with no layer, which wasn't the check's zero, they were 0.20 V off. The measured values were interpolated or scaled from other doses, and the other elements and quantities are unchecked at this one. Measured with Sc alone, in other stacks: −0.05 V for a whole film of its oxide, with fixed charge taken out (Adachi et al., ECS Transactions 11(4), 157, 2007).", "limits": "There is no silicon channel, gate metal or fixed charge, and the layer was put at the interface by hand. The potentials have no explicit long-range electrostatics. PET-MAD's energies favour large dipoles more than r²SCAN's do, so it probably exaggerates differences between layers. The slab's free faces can set its gap. The melt's height is fixed by an assumed volume for each oxide, which the added thickness mostly repeats.", "note": "This is one small glass. Its step scatters from glass to glass by 0.6 to 1.2 V, depending on the layer, so only the mean of many is a prediction. A state's shares are as the DFT code divides it among the atoms, and another division would give other shares.", "zero_of_the_shifts": "The blank only adds HfO₂ to HfO₂, which should shift nothing, yet its vacuum step lies 0.41 ± 0.05 V from that of the stack with no layer, for an unknown cause. So the zero of these shifts is unsure by about that much, and those from the blank were mostly more negative than the measured ones. This layer's mean shift is negative from the blank and positive from the stack with no layer, so the calculation doesn't show which way it moves a threshold.", "threshold_shift_of_all_cells_V": {"mean": -0.152, "standard_error": 0.078, "cells": 127, "mean_from_the_stack_with_no_layer": 0.263}, "r2SCAN": {"vacuum_step_hafnia_less_silica_eV": -1.01, "slab_gap_eV": 4.408, "highest_filled_state_shares": {"O": 0.94, "Si": 0.0, "Hf": 0.02, "Sc": 0.04}, "lowest_empty_state_shares": {"O": 0.38, "Si": 0.0, "Hf": 0.47, "Sc": 0.15}, "threshold_shift_V": -0.794, "largest_force_left_eV_per_angstrom": 0.381, "dopants": {"Sc": {"effective_coordination_number": 5.23, "oxygen_bond_angstrom": 2.099, "share_of_its_oxygens_on_Si": 0.28, "share_of_its_oxygens_on_Hf": 0.65}}, "Si_O_Si_bridges": 42, "oxygens_on_one_Si": 11, "O_O_bonds": 0}, "structure_from_the_learned_potentials": {"cell_angstrom": [10.5, 10.5, 30.0], "elements": "O O Si O O O O O O Si Si O Si Si Si O O O Si O O O Si O O O Si Si O O Si O O O Si O Si O O Si O O O O O Si O Si O Si Si O O Si Si Si O O O O O Si O O O O Si Si O O O O Hf Hf O Hf O O Hf O Hf O O Hf Hf O Hf O Hf O O O O O O Hf O O O O O Hf O Hf O O Hf Hf O O Hf O O O O O O O O O Hf O O O O Hf O O Hf Hf Hf O O Hf O Hf Hf O O O O O Hf O O Sc O Sc O Sc Sc O Sc O Sc O O Sc O O O O O O Sc O O O O Sc O Sc Sc Sc", "tags": "100001000111110101000100000111101001000111011101100111001001000100101010111212121111222121222211111122111121212122212122121122121111222222221122111111111111111111111111111111", "positions_angstrom": [[5.32, 4.409, 10.237], [2.27, 1.735, 8.497], [4.449, 5.534, 6.299], [8.019, 7.15, 5.307], [8.524, 3.012, 6.531], [0.52, 4.567, 10.612], [5.318, 6.712, 5.559], [0.569, 9.319, 8.747], [6.514, 10.289, 7.797], [2.933, 0.803, 9.68], [9.288, 7.035, 11.89], [5.99, 8.315, 9.926], [0.898, 1.52, 11.917], [0.423, 0.009, 14.527], [6.81, 8.898, 8.615], [7.914, 2.64, 13.868], [5.598, 1.404, 5.934], [8.32, 9.086, 9.236], [6.651, 0.181, 6.199], [6.735, 7.722, 7.505], [9.37, 0.597, 7.95], [6.332, 8.571, 12.585], [8.494, 4.187, 7.644], [1.124, 5.967, 8.422], [9.398, 8.479, 6.998], [2.342, 7.92, 7.276], [1.857, 1.486, 6.909], [9.824, 3.469, 10.307], [4.313, 1.43, 10.296], [6.541, 4.566, 12.655], [7.449, 3.188, 12.452], [7.057, 4.287, 8.344], [2.743, 6.058, 13.154], [2.818, 5.676, 6.205], [5.484, 4.293, 8.689], [1.441, 2.786, 12.846], [4.62, 2.615, 6.432], [8.17, 0.663, 5.762], [8.886, 5.684, 7.228], [6.365, 7.585, 11.34], [1.072, 6.018, 15.286], [4.933, 6.403, 11.707], [1.88, 10.378, 6.677], [4.839, 2.28, 15.208], [10.366, 2.031, 10.768], [0.934, 6.043, 10.028], [4.791, 5.529, 7.895], [3.242, 7.014, 11.935], [7.72, 6.704, 11.316], [1.972, 9.331, 7.911], [1.638, 6.504, 6.956], [8.517, 3.65, 11.277], [1.66, 0.925, 15.068], [5.208, 4.705, 11.794], [9.27, 1.555, 6.627], [6.573, 7.714, 5.885], [9.178, 8.47, 12.564], [0.367, 1.914, 6.35], [4.869, 4.063, 5.7], [6.37, 2.108, 11.775], [4.868, 2.918, 8.033], [9.285, 6.987, 6.345], [3.149, 9.836, 8.903], [4.188, 3.495, 12.244], [9.59, 3.572, 8.672], [6.321, 9.27, 5.412], [4.745, 1.938, 11.787], [9.541, 9.507, 8.254], [1.995, 0.748, 10.988], [3.066, 2.214, 6.112], [10.228, 7.004, 10.528], [0.346, 6.641, 5.954], [4.911, 4.432, 20.586], [8.315, 4.362, 20.505], [10.138, 0.549, 21.064], [3.131, 0.779, 23.156], [7.88, 5.776, 15.882], [8.38, 9.87, 22.677], [4.998, 9.997, 20.505], [6.629, 7.466, 24.69], [10.147, 1.782, 19.42], [3.425, 3.294, 17.751], [10.107, 5.782, 20.969], [6.408, 7.154, 15.658], [10.13, 6.026, 23.167], [3.126, 4.652, 24.641], [8.384, 3.362, 24.264], [4.615, 8.068, 14.926], [4.882, 8.613, 24.261], [9.949, 7.854, 17.281], [1.382, 7.142, 22.875], [4.879, 1.897, 22.87], [4.881, 7.145, 22.872], [3.128, 9.903, 24.624], [2.71, 4.014, 15.244], [8.319, 9.617, 20.608], [8.036, 8.353, 15.246], [9.374, 0.21, 15.056], [6.752, 0.608, 20.939], [10.095, 8.542, 20.759], [10.129, 7.465, 24.69], [3.13, 6.026, 23.167], [1.292, 0.548, 19.035], [1.297, 4.393, 20.53], [4.882, 0.928, 19.049], [8.534, 5.561, 18.839], [6.63, 6.029, 23.164], [4.717, 3.828, 16.382], [10.134, 2.212, 24.684], [3.502, 8.53, 12.225], [8.38, 8.616, 24.262], [10.057, 3.23, 20.873], [8.385, 4.621, 22.684], [1.384, 1.896, 22.865], [1.376, 9.868, 22.677], [6.532, 8.626, 20.827], [6.633, 9.908, 24.633], [3.103, 0.247, 20.993], [4.886, 9.869, 22.678], [10.135, 4.654, 24.641], [1.28, 9.746, 20.551], [3.13, 2.209, 24.69], [6.691, 5.752, 21.03], [10.214, 3.965, 16.597], [4.876, 4.618, 22.685], [4.88, 3.362, 24.265], [6.409, 0.037, 14.212], [6.631, 4.655, 24.635], [3.127, 6.805, 19.059], [8.423, 4.389, 17.155], [10.136, 7.161, 19.227], [3.033, 5.827, 20.93], [8.379, 7.145, 22.873], [10.132, 0.777, 23.157], [6.63, 2.215, 24.686], [1.381, 8.612, 24.262], [6.63, 0.78, 23.158], [3.133, 7.462, 24.693], [10.13, 9.906, 24.632], [8.382, 1.896, 22.87], [1.194, 5.644, 18.896], [3.203, 3.265, 20.57], [1.383, 3.361, 24.263], [1.381, 4.617, 22.682], [9.97, 6.007, 12.987], [10.1, 7.428, 15.33], [2.369, 6.544, 10.647], [6.857, 1.619, 18.721], [7.072, 0.501, 17.003], [8.168, 9.255, 17.283], [2.993, 1.854, 19.137], [6.637, 3.254, 16.965], [4.772, 9.524, 13.513], [4.084, 0.986, 12.916], [2.918, 2.196, 14.285], [0.259, 0.413, 12.906], [8.264, 8.178, 19.132], [1.06, 4.907, 13.636], [1.157, 3.076, 18.901], [4.946, 5.673, 19.025], [6.493, 3.306, 20.188], [5.071, 5.571, 15.455], [0.723, 8.92, 14.745], [8.656, 0.288, 18.947], [1.58, 4.454, 17.092], [1.606, 8.143, 19.379], [3.003, 6.186, 17.16], [8.569, 2.938, 18.797], [6.454, 7.924, 17.414], [3.239, 6.525, 15.222], [4.415, 8.32, 19.473], [8.153, 9.68, 13.735], [6.382, 7.225, 19.413], [6.812, 1.599, 15.33]]}, "structure_after_r2SCAN": {"cell_angstrom": [10.5, 10.5, 30.0], "elements": "O O Si O O O O O O Si Si O Si Si Si O O O Si O O O Si O O O Si Si O O Si O O O Si O Si O O Si O O O O O Si O Si O Si Si O O Si Si Si O O O O O Si O O O O Si Si O O O O Hf Hf O Hf O O Hf O Hf O O Hf Hf O Hf O Hf O O O O O O Hf O O O O O Hf O Hf O O Hf Hf O O Hf O O O O O O O O O Hf O O O O Hf O O Hf Hf Hf O O Hf O Hf Hf O O O O O Hf O O Sc O Sc O Sc Sc O Sc O Sc O O Sc O O O O O O Sc O O O O Sc O Sc Sc Sc", "tags": "100001000111110101000100000111101001000111011101100111001001000100101010111212121111222121222211111122111121212122212122121122121111222222221122111111111111111111111111111111", "positions_angstrom": [[5.343, 4.418, 10.225], [2.27, 1.735, 8.497], [4.449, 5.534, 6.299], [8.019, 7.15, 5.307], [8.524, 3.012, 6.531], [0.546, 4.598, 10.61], [5.318, 6.712, 5.559], [0.569, 9.319, 8.747], [6.514, 10.289, 7.797], [2.91, 0.792, 9.669], [9.256, 7.189, 11.747], [5.986, 8.404, 9.968], [0.857, 1.546, 11.861], [0.711, -0.03, 14.459], [6.81, 8.898, 8.615], [8.039, 2.666, 13.63], [5.598, 1.404, 5.934], [8.32, 9.083, 9.226], [6.651, 0.181, 6.199], [6.735, 7.722, 7.505], [9.37, 0.597, 7.95], [6.253, 8.265, 12.744], [8.494, 4.187, 7.644], [1.124, 5.967, 8.422], [9.398, 8.479, 6.998], [2.342, 7.92, 7.276], [1.857, 1.486, 6.909], [9.843, 3.518, 10.282], [4.286, 1.464, 10.22], [6.515, 4.626, 12.609], [7.456, 3.295, 12.293], [7.057, 4.287, 8.344], [2.644, 6.266, 12.99], [2.818, 5.676, 6.205], [5.484, 4.293, 8.689], [1.416, 2.812, 12.712], [4.62, 2.615, 6.432], [8.17, 0.663, 5.762], [8.886, 5.684, 7.228], [6.33, 7.554, 11.331], [1.082, 6.286, 15.107], [4.887, 6.428, 11.571], [1.88, 10.378, 6.677], [4.82, 2.711, 14.819], [10.276, 2.041, 10.752], [0.932, 6.073, 10.002], [4.791, 5.529, 7.895], [3.23, 7.125, 11.765], [7.72, 6.75, 11.207], [1.972, 9.331, 7.911], [1.638, 6.504, 6.956], [8.508, 3.81, 11.161], [1.877, 0.959, 14.942], [5.17, 4.768, 11.763], [9.27, 1.555, 6.627], [6.573, 7.714, 5.885], [9.166, 8.709, 12.235], [0.367, 1.914, 6.35], [4.869, 4.063, 5.7], [6.355, 2.246, 11.617], [4.868, 2.918, 8.033], [9.285, 6.987, 6.345], [3.149, 9.836, 8.903], [4.121, 3.573, 12.141], [9.59, 3.572, 8.672], [6.321, 9.27, 5.412], [4.74, 2.054, 11.658], [9.541, 9.507, 8.254], [1.937, 0.731, 10.953], [3.066, 2.214, 6.112], [10.207, 7.033, 10.412], [0.346, 6.641, 5.954], [4.97, 4.736, 19.968], [8.374, 4.676, 19.884], [10.211, 0.875, 20.446], [3.191, 1.118, 22.527], [7.826, 6.068, 15.343], [8.441, 10.21, 22.048], [5.045, 10.299, 19.888], [6.69, 7.805, 24.062], [10.194, 2.072, 18.792], [3.526, 3.649, 17.272], [10.155, 6.087, 20.376], [6.417, 7.518, 15.013], [10.191, 6.366, 22.538], [3.187, 4.992, 24.012], [8.444, 3.701, 23.635], [4.504, 8.634, 14.814], [4.942, 8.953, 23.633], [10.02, 8.084, 16.777], [1.442, 7.482, 22.246], [4.94, 2.237, 22.242], [4.942, 7.484, 22.244], [3.189, 10.242, 23.995], [2.558, 4.182, 14.85], [8.389, 9.906, 20.001], [8.167, 8.634, 14.78], [9.72, 0.037, 15.15], [6.819, 0.934, 20.282], [10.178, 8.864, 20.178], [10.19, 7.804, 24.061], [3.191, 6.365, 22.539], [1.349, 0.86, 18.413], [1.35, 4.672, 19.948], [4.921, 1.244, 18.458], [8.666, 5.814, 18.203], [6.69, 6.368, 22.536], [4.748, 4.367, 15.92], [10.195, 2.552, 24.055], [3.581, 8.634, 11.994], [8.441, 8.956, 23.633], [10.111, 3.532, 20.251], [8.446, 4.96, 22.056], [1.445, 2.236, 22.236], [1.437, 10.208, 22.048], [6.582, 8.955, 20.207], [6.693, 10.248, 24.005], [3.157, 0.576, 20.368], [4.946, 10.209, 22.049], [10.196, 4.994, 24.013], [1.345, 10.068, 19.929], [3.191, 2.548, 24.062], [6.755, 6.067, 20.396], [10.243, 4.19, 15.815], [4.937, 4.958, 22.056], [4.94, 3.701, 23.637], [6.593, 0.23, 13.707], [6.692, 4.995, 24.007], [3.197, 7.112, 18.502], [8.477, 4.648, 16.518], [10.211, 7.457, 18.678], [3.133, 6.149, 20.332], [8.44, 7.485, 22.244], [10.193, 1.117, 22.529], [6.691, 2.555, 24.058], [1.441, 8.952, 23.633], [6.691, 1.119, 22.53], [3.194, 7.802, 24.064], [10.19, 10.246, 24.004], [8.442, 2.236, 22.242], [1.274, 5.949, 18.353], [3.234, 3.578, 20.001], [1.444, 3.701, 23.634], [1.441, 4.957, 22.053], [9.927, 6.274, 12.927], [10.109, 7.631, 14.855], [2.379, 6.64, 10.487], [6.908, 1.896, 18.234], [7.081, 0.781, 16.511], [8.323, 9.527, 16.715], [3.056, 2.154, 18.545], [6.63, 3.636, 16.427], [4.83, 9.724, 13.244], [4.089, 1.109, 12.778], [2.94, 2.359, 14.083], [0.179, 0.486, 12.907], [8.342, 8.432, 18.588], [1.027, 4.978, 13.653], [1.194, 3.392, 18.28], [5.035, 5.949, 18.386], [6.554, 3.611, 19.609], [4.97, 6.031, 14.796], [1.18, 8.908, 14.411], [8.75, 0.566, 18.351], [1.598, 4.731, 16.626], [1.683, 8.455, 18.777], [3.136, 6.382, 16.643], [8.611, 3.223, 18.178], [6.548, 8.21, 16.822], [3.055, 7.208, 14.86], [4.467, 8.623, 18.872], [8.479, 10.095, 13.468], [6.439, 7.547, 18.771], [6.635, 1.839, 14.948]]}, "run_times": ["melt and quench of 2 cells with the learned potential PET-MAD, 64 runs (174 atoms): 2,165 to 7,647 s each on 4 vCPUs (AMD EPYC, Intel Xeon).", "r²SCAN relaxation, 128 runs (174 atoms): 92 to 1,336 s each on 16 vCPUs (AMD EPYC, Intel Xeon).", "HSE06 single point, 4 runs (174 atoms): 486 to 856 s each on 16 vCPUs (AMD EPYC, Intel Xeon)."]}